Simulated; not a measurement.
{"formula": "La3Mg3Ir2Pt", "space_group": "P-62m", "property": "relaxed structure and formation energy", "method": {"name": "r²SCAN", "program": "our DFT code", "known_error": "On alloys and other crystals with few anions or none in our tests, it missed measured formation enthalpies by 0.05 eV per atom and volumes by 1.5% on average. Its competing phases and elements may have used any of our builds. Put on one zero, their energies agreed within 0.13 meV per atom in nine of ten, but about one magnetic run in fifty ended in another state."}, "notes": ["A learned potential took the relaxation's first steps, and DFT finished it. No distortion of lower symmetry was looked for, except any that an order of spins or orbitals brings, so the crystal may be unstable against one.", "The values with spin–orbit coupling rest on a further run, with no atom moved. All the others leave it out. In our tests on six compounds, our DFT code and VASP differed by 0.01 eV per atom on average in the coupling's effect on the formation energy.", "The hull is built from a list of measured and predicted phases of these elements, in the same method. Most of those were relaxed by a learned potential and then loosely by DFT, which in a few left the potential's cell as it was.", "In our tests the cohesive energies of 22 transition metals missed by 0.4 eV per atom on average, and a compound carries its elements' errors in proportion.", "The states at the Fermi level are averaged over about 0.1 eV.", "The formation energy is relative to double hcp La, hcp Mg, fcc Ir and fcc Pt.", "Our list of phases has no other structure of this formula, so none was compared."], "values": {"formation_energy_eV_per_atom": -0.765, "energy_above_hull_meV_per_atom": 0, "cohesive_energy_eV_per_atom": 4.86, "band_gap_eV": 0.0, "states_at_fermi_level_per_eV_per_atom": 0.48, "unenhanced_sommerfeld_coefficient_mJ_per_K2_per_mol_of_atoms": 1.14, "density_g_per_cm3": 8.68, "volume_Å3_per_atom": 22.73, "magnetic_order": "none", "formation_energy_with_spin_orbit_eV_per_atom": -0.742, "band_gap_with_spin_orbit_eV": 0.0, "states_at_fermi_level_with_spin_orbit_per_eV_per_atom": 0.48, "dimensions_of_bonding": 3, "is_polar": false, "nearest_neighbours_Å": {"Mg–Pt": 2.73, "Mg–Ir": 2.95, "La–Ir": 3.06}, "neighbours": {"La": "4 Ir at 3.06 Å, 1 Pt at 3.19 Å, 6 Mg (2 at 3.31 and 4 at 3.45 Å) and 4 La at 3.92 Å", "Mg": "2 Pt at 2.73 Å, 2 Ir at 2.95 Å, 2 Mg at 3.10 Å and 6 La (2 at 3.31 and 4 at 3.45 Å)", "Ir": "3 Mg at 2.95 Å and 6 La at 3.06 Å", "Pt": "6 Mg at 2.73 Å and 3 La at 3.19 Å"}, "lowest_mixture_of_other_formulas": [{"formula": "LaMgIr", "space_group": "Pnma", "share_of_atoms": 0.667, "formation_energy_eV_per_atom": -0.655, "structure_is_from": "Alexandria"}, {"formula": "LaMgPt", "space_group": "P-62m", "share_of_atoms": 0.333, "formation_energy_eV_per_atom": -0.959, "structure_is_by_analogy": true}], "energy_above_that_mixture_meV_per_atom": -9}, "structure": {"cell": {"a": 7.559, "c": 4.133}, "sites": [["La", "3f", 0.4215, 0, 0], ["Mg", "3g", 0.7632, 0, 0.5], ["Ir", "2d", "1/3", "2/3", 0.5], ["Pt", "1a", 0, 0, 0]], "relaxed_in": "r²SCAN", "before_relaxation": {"source": "a calculated one from the Open Quantum Materials Database", "space_group": "P-62m", "cell": {"a": 7.564, "c": 4.154}, "sites": [["La", "3f", 0.4189, 0, 0], ["Mg", "3g", 0.7609, 0, 0.5], ["Ir", "2d", "1/3", "2/3", 0.5], ["Pt", "1a", 0, 0, 0]]}}, "notes_on_the_results": {"notes": ["No lower state came from starting with parallel or opposed spins."]}, "run_times": {"relaxation_and_ground_state": ["The learned potential PET-MAD, first guess at the structure, which DFT may not use (9 atoms): 13 s on 4 vCPUs (AMD EPYC).", "Our DFT code, r²SCAN single point, 10 runs (9 atoms): from 11 s (225 k-points, light settings) to 37 s (225 k-points, spin-polarised, light settings) on 4 vCPUs, summing to 3.3 min.", "Our DFT code, r²SCAN single point, 4 runs (18 atoms, spin-polarised, light settings): from 16 s (5×5×5 k-mesh) to 40 s (162 k-points) on 16 vCPUs (AMD EPYC), summing to 1.8 min.", "Our DFT code, r²SCAN relaxation (9 atoms, 225 k-points, 5 steps): 26 s on 4 vCPUs (Intel Xeon).", "Our DFT code, r²SCAN single point with band energies (9 atoms, 270 k-points, bands at 120 k-points): 14 s on 16 vCPUs (AMD EPYC).", "Our DFT code, r²SCAN single point with density of states (9 atoms, 112 k-points, 896-point k-mesh for the density of states): 19 s on 4 vCPUs (AMD EPYC).", "Our DFT code, r²SCAN+SOC single point with density of states (9 atoms, 112 k-points, 896-point k-mesh for the density of states): 31 s on 16 vCPUs (AMD EPYC).", "Together these used 58 vCPU-minutes."]}}